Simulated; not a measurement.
{"formula": "Ba2Sr", "space_group": "I4/mmm", "property": "Bader charges", "method": {"name": "r²SCAN, with Bader's analysis of the density", "program": "our DFT code", "known_error": "In our tests on over 100 crystals, our DFT code's and VASP's mean charges of an element differed by 0.01 e in the median, and by about 0.3 e at most, in perchlorates, where our DFT code's match a calculation with all the electrons."}, "notes": ["A Bader charge is not an oxidation state: in a salt it's usually smaller, and in an alloy it also counts how the atoms share the space.", "Our own script averages the atoms' charges, and gives any maximum of the density on a bond between two like atoms of a non-metal or metalloid to those atoms."], "caution": "Some of these results are doubtful; see the notes after them.", "structure": {"cell": {"a": 5.009, "c": 15.309}, "sites": [["Ba", "4e", 0, 0, 0.3381], ["Sr", "2a", 0, 0, 0]], "relaxed_in": "r²SCAN", "starting_structure": "a calculated one from the Open Quantum Materials Database"}, "values": {"mean_charges_e": null}, "ground_state": {"method": "r²SCAN", "program": "our DFT code", "energy_above_hull_meV_per_atom": 1, "magnetic_order": "ferromagnetic"}, "notes_on_the_results": {"notes": ["A run for this analysis departs from the ground state's: the energy differs by over 25 meV per atom. So one of the two isn't converged, or they are in different states. For that reason its figures, which follow, don't count as the crystal's values.", "Bader charges, in e, as each element's mean: Ba +0.28 and Sr −0.56.", "The atoms' regions have mean volumes, in Å³, of: Ba 58.9 and Sr 74.2.", "The remaining notes are on the crystal's structure and ground state.", "DFT often gives a metal weak moments that the real one lacks, so this one's may not be real."]}, "run_times": {"this_property": ["Our DFT code, r²SCAN single point with Bader charges (3 atoms, 1,125 k-points, spin-polarised): 58 s on 4 vCPUs (AMD EPYC)."]}}